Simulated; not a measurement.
{"material": "amorphous B₅₄Si₃₁Ti₁₅ oxide", "nominal_atomic_percent": {"B": 19.78, "O": 63.37, "Si": 11.36, "Ti": 5.49}, "how_its_cells_were_made": "The learned potential PET-MAD-S 1.6 cooled 6 melts of about 101 atoms (starting temperature 4000 to 4400 K) at 110 to 120 K/ps, with its pressure corrected to DFT's, to 45% of their starting temperature, and then to 300 K in a few ps. VASP, in r²SCAN+rVV10 without spin, then relaxed each glass's atoms and volume at 0 K. Springs kept the hot anions from pairing. So fast a quench leaves more disorder than a real glass has, and the composition may really crystallise or unmix.", "cell": "Number 1 of 6. One cell's values scatter about the glass's.", "atoms_in_the_cell": {"B": 20, "O": 64, "Si": 11, "Ti": 6}, "structure": {"method": "A learned potential's quench, last relaxed in r²SCAN+rVV10 by our DFT code.", "cubic_cell_side_angstrom": 10.854, "positions_angstrom": {"B": [[0.46, 0.78, 10.45], [4.43, 8.63, 1.93], [2.4, 1.18, 8.99], [3.19, 4.08, 10.37], [4.95, 0.98, 8.68], [2.17, 9.12, 6.16], [7.41, 1.39, 8.8], [4.58, 6.8, 7.48], [0.63, 3.11, 2.89], [10.35, 7.34, 9.52], [9.26, 8.74, 4.99], [3.99, 0.07, 6.73], [1.09, 3.03, 0.18], [9.16, 2.62, 7.63], [3.0, 9.39, 3.85], [0.28, 9.68, 2.31], [5.63, 10.51, 2.16], [6.96, 9.93, 4.37], [6.37, 3.97, 7.17], [6.26, 7.93, 5.82]], "O": [[1.33, 6.21, 5.23], [8.8, 5.37, 4.24], [10.38, 10.7, 10.79], [3.46, 4.47, 0.8], [0.14, 2.09, 10.74], [7.61, 2.65, 3.25], [10.34, 6.01, 9.21], [3.74, 1.35, 9.2], [10.14, 2.15, 6.81], [0.45, 6.63, 2.4], [6.12, 5.19, 2.81], [3.17, 3.71, 5.63], [6.21, 9.17, 5.29], [1.34, 9.05, 1.69], [9.39, 9.23, 6.24], [7.16, 4.44, 6.13], [0.71, 4.44, 3.49], [10.65, 7.72, 10.78], [9.94, 9.07, 2.14], [1.78, 1.64, 7.85], [6.11, 1.45, 9.22], [5.73, 0.99, 2.32], [3.81, 1.15, 5.91], [9.39, 3.76, 8.36], [8.54, 1.4, 1.17], [7.36, 7.08, 5.65], [2.09, 6.61, 0.66], [5.88, 5.31, 0.08], [5.16, 6.64, 8.71], [8.33, 0.69, 9.49], [1.08, 3.57, 1.43], [10.02, 8.29, 8.6], [8.04, 7.05, 1.95], [1.66, 2.22, 3.37], [5.02, 0.1, 7.64], [9.45, 5.77, 6.67], [10.78, 10.72, 7.79], [4.02, 4.33, 9.34], [1.68, 0.48, 9.94], [8.33, 9.33, 4.13], [0.36, 10.77, 3.09], [6.51, 4.49, 8.42], [10.21, 2.51, 2.9], [5.35, 3.1, 6.91], [0.88, 4.65, 7.43], [2.88, 10.74, 3.64], [10.02, 7.72, 4.53], [7.89, 2.08, 7.71], [2.01, 3.41, 10.11], [1.02, 0.69, 5.48], [3.38, 6.22, 7.2], [4.73, 9.87, 1.38], [6.91, 0.47, 4.61], [3.77, 8.54, 3.12], [7.94, 9.77, 0.6], [5.17, 7.51, 6.49], [3.41, 5.62, 2.94], [4.86, 7.49, 1.34], [6.48, 9.65, 2.91], [5.25, 2.6, 4.32], [3.11, 9.88, 6.8], [2.27, 8.79, 4.85], [8.68, 4.13, 1.48], [1.12, 8.6, 6.87]], "Si": [[10.25, 5.05, 7.91], [5.42, 5.19, 9.4], [8.78, 0.21, 0.1], [0.52, 1.12, 6.96], [8.12, 5.67, 5.73], [6.39, 1.67, 3.66], [10.55, 9.18, 7.38], [8.81, 2.63, 2.15], [4.39, 2.65, 5.68], [1.5, 0.73, 3.92], [0.88, 7.58, 1.1]], "Ti": [[8.18, 8.83, 2.15], [10.8, 6.11, 4.13], [7.86, 5.36, 2.53], [1.99, 5.26, 2.01], [2.26, 5.12, 6.34], [4.83, 5.69, 1.61]]}}, "density": {"method": "The volume that VASP's r²SCAN+rVV10 gave after the learned potential's quench.", "known_error": "It was 4% from the measured density (root mean square) in 45 oxide glasses and dense films.", "g_per_cm3": 2.38}, "thermal_conductivity": {"method": "Calculated by the harmonic theory of Allen and Feldman, in r²SCAN+rVV10 without spin, by our plane-wave PAW DFT code. That relaxed the cell's atoms again at its volume, to 0.003 eV/Å, and found its force constants by perturbation theory, at 500 eV and Γ. They were interpolated to 4×4×4 wavevectors, with the long-ranged forces of the Born charges. A mode's diffusivity sums its couplings to the others by the heat flux, and we gave that sum's delta function a Gaussian's standard deviation of 1.7 meV, which is four spacings of the lower half of the modes. The modes have Bose–Einstein statistics, and the structure is frozen at every temperature. Anharmonicity, the long free paths of sound waves, any electrons' heat and a film's interfaces are left out.", "known_error": "It usually reads low, and it failed its check on films. For about 55 bulk oxide glasses at room temperature, it gave a median 0.8 of the measured value, and 0.65 to 1.1 for eight in ten. About a quarter of those were measured as diffusivities, which we multiplied by our own heat capacities. For 19 oxide and nitride films the median was 0.8 too, but that range was 0.5 to 1.6, and it predicted the changes between one laboratory's films no better than assuming none. In–Zn and In–Ga–Zn oxides read 0.45 to 0.75, and no oxide of Hf or Zr could be checked. Other temperatures are nearly unchecked, and the cold values can be much lower still, as Si₃N₄'s was at 100 K.", "at_300_k_w_per_m_k": 0.69, "along_x_y_and_z_at_300_k_w_per_m_k": [0.759, 0.703, 0.609], "by_temperature_w_per_m_k": {"100 K": 0.339, "150 K": 0.465, "200 K": 0.559, "250 K": 0.632, "300 K": 0.69, "400 K": 0.779, "500 K": 0.84, "600 K": 0.884}}, "dielectric_response": {"method": "Perturbation theory in r²SCAN+rVV10 by our DFT code, on a shifted 2×2×2 mesh, with the ions' part from the harmonic modes at Γ. One soft mode can dominate that part in a cell.", "known_error": "These weren't themselves checked against measurements. In 356 oxide cells both constants were a median 2% above those of a method in VASP, whose static constant erred by about 25% against measured oxides. That one was 1.6 to 1.8 times too high for five of nine films with much La or Zr, and only 0.4 to 0.6 of the four highest measured constants, those of Nb₂O₅, SrTa₂O₆, LaLuO₃ and a bismuth borate.", "electronic_dielectric_constant": 2.62, "static_dielectric_constant": 5.2, "mean_born_charges_e": {"B": 2.42, "O": -1.73, "Si": 3.46, "Ti": 4.04}}, "run_times": ["r²SCAN+rVV10 relaxation, perturbation theory with a field and Allen–Feldman sums in our DFT code (101 atoms): 448 s on 16 vCPUs (AMD EPYC)."]}